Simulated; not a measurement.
{"material": "amorphous Zn₀.₉Hf₀.₁O₀.₆₇N₀.₂₉ on Si", "family": "amorphous insulators on silicon, germanium and other cubic channels", "design": {"channel": "Si", "host": "Zn", "guest": "Hf", "share": 0.1, "nitrogen": 0.3}, "what": "one cell of amorphous Zn₀.₉Hf₀.₁O₀.₆₇N₀.₂₉", "formula": "Hf7Zn63N20O47", "method": "Quenched from the melt with the learned potential PET-MAD, which also gave the vibrations, and relaxed with its cell in r²SCAN (our DFT code). The gap with vibrations is from one snapshot, so its difference from the gap at rest is noisy. A gap is at Γ. It passes over one filled level for every 20 anions, and up to as many empty ones that are spread over fewer than ten atoms. The optical permittivity is from r²SCAN in VASP.", "check_against_measurements": {"summary": "This method failed its check, against internal photoemission from one group on 12 channels and photoemission from seven groups on silicon. Between channels, a change in the insulator's conduction edge over the channel's valence edge was 0.68 eV off (root mean square), where 0.5 was allowed and predicting no change gives 0.70. A change of insulator was 0.69 eV off for electrons, against 0.64, and 0.87 for holes, against 0.92. Without silica, both were about twice as far off as predicting no change. Against internal photoemission, the conduction edges of insulators other than silica lay 0.5 eV too low on silicon, on average, and 0.5 eV too high on germanium. Barriers for holes were 0.7 eV too high on average, and Al₂O₃'s and HfO₂'s on silicon 0.9 to 2.3 eV too high. Nine of the alloy channels weren't compared, SiGe among them. The channel's gap, which the barrier for electrons subtracts, is unchecked, as are the density, the permittivity and the bonds.", "properties": {}}, "caveats": ["By our own rule, a cell is partly crystallised if its cations' strongest Bragg peak is over half a perfect crystal's. Glassy ones have 0.15 to 0.4 of it, and some lie between.", "The hybrid's gaps of these glasses can miss those of real films by about 2 eV either way. Silica's is 9.9 eV against a measured 8.9 (Afanas'ev and Stesmans, 2000)."], "quench_ps": 15.6, "partly_crystallised": false, "density_g_cm3": 5.76, "optical_permittivity_zz": 4.852, "gap_ev": {"r2scan": 1.281, "hse06": 2.239, "dielectric_dependent_pbe0": 2.598, "dielectric_dependent_pbe0_with_vibrations": 2.425}, "cations": {"Hf": {"anions_around": 5.0, "median_bond_angstrom": 2.085}, "Zn": {"anions_around": 3.603, "median_bond_angstrom": 1.982}}, "largest_force_left_ev_angstrom": 0.022, "structure_from_learned_potential": {"lattice_angstrom": [[12.357, 0.0, 0.0], [0.0, 12.357, 0.0], [0.0, 0.0, 12.357]], "sites_fractional": [["O", 0.3231, 0.6416, 0.1662], ["Zn", 0.2119, 0.1314, 0.1142], ["O", 0.1891, 0.1372, 0.2648], ["Zn", 0.2747, 0.9574, 0.9226], ["O", 0.7203, 0.5824, 0.6618], ["O", 0.3721, 0.0751, 0.4261], ["O", 0.3156, 0.124, 0.7104], ["O", 0.4333, 0.891, 0.2413], ["O", 0.6707, 0.3238, 0.5931], ["N", 0.5702, 0.2126, 0.9806], ["Zn", 0.8377, 0.7782, 0.9114], ["O", 0.7832, 0.5399, 0.9608], ["Zn", 0.329, 0.4271, 0.9998], ["Zn", 0.3293, 0.1822, 0.3208], ["Hf", 0.0536, 0.5693, 0.9074], ["Zn", 0.335, 0.3571, 0.1916], ["N", 0.8663, 0.3475, 0.7682], ["Zn", 0.3501, 0.7136, 0.9917], ["N", 0.469, 0.6775, 0.8967], ["Zn", 0.2448, 0.6586, 0.3902], ["O", 0.5002, 0.2632, 0.737], ["Zn", 0.0269, 0.5991, 0.4423], ["Zn", 0.8217, 0.7644, 0.3659], ["Zn", 0.1445, 0.6384, 0.6597], ["Zn", 0.293, 0.5942, 0.842], ["Zn", 0.3886, 0.968, 0.1204], ["Zn", 0.4432, 0.033, 0.7458], ["N", 0.3169, 0.4341, 0.8525], ["Zn", 0.8749, 0.5935, 0.0727], ["O", 0.0351, 0.3945, 0.9244], ["Zn", 0.464, 0.4177, 0.8013], ["Zn", 0.8299, 0.0092, 0.0008], ["O", 0.0521, 0.9863, 0.4101], ["Zn", 0.1128, 0.1417, 0.3963], ["Zn", 0.5775, 0.8933, 0.588], ["N", 0.2305, 0.8157, 0.3571], ["Zn", 0.8288, 0.5851, 0.5622], ["N", 0.7001, 0.0317, 0.0943], ["Zn", 0.991, 0.0757, 0.5733], ["Zn", 0.3535, 0.9122, 0.3974], ["O", 0.3559, 0.5759, 0.4491], ["N", 0.856, 0.1867, 0.9946], ["Zn", 0.0837, 0.062, 0.9558], ["O", 0.073, 0.3115, 0.4113], ["O", 0.5298, 0.05, 0.6099], ["O", 0.4271, 0.2173, 0.2008], ["N", 0.7991, 0.3435, 0.3781], ["O", 0.8663, 0.1134, 0.2776], ["O", 0.9415, 0.8279, 0.2882], ["O", 0.8515, 0.935, 0.864], ["Zn", 0.1987, 0.4252, 0.7494], ["Zn", 0.0952, 0.8026, 0.285], ["N", 0.4521, 0.4237, 0.1028], ["Zn", 0.3366, 0.5274, 0.5968], ["Zn", 0.6282, 0.4562, 0.6694], ["Zn", 0.9307, 0.3452, 0.4611], ["Zn", 0.598, 0.0216, 0.9856], ["O", 0.2614, 0.9111, 0.5757], ["Hf", 0.1579, 0.5968, 0.1454], ["Hf", 0.9566, 0.2615, 0.8833], ["Zn", 0.1709, 0.2993, 0.5361], ["O", 0.5749, 0.9762, 0.8443], ["Zn", 0.304, 0.7944, 0.2105], ["O", 0.7308, 0.8738, 0.6462], ["Zn", 0.6619, 0.3618, 0.4429], ["O", 0.3674, 0.9067, 0.8041], ["N", 0.6056, 0.4574, 0.8662], ["N", 0.1406, 0.1436, 0.5569], ["Hf", 0.6277, 0.6127, 0.9387], ["Hf", 0.8125, 0.3986, 0.2264], ["O", 0.6607, 0.0982, 0.3792], ["N", 0.2693, 0.3804, 0.6149], ["O", 0.5076, 0.8928, 0.4481], ["Zn", 0.5595, 0.3718, 0.9936], ["Zn", 0.7624, 0.4305, 0.8504], ["O", 0.0204, 0.5414, 0.0751], ["Zn", 0.9449, 0.8329, 0.1235], ["Zn", 0.3576, 0.2746, 0.6817], ["N", 0.0785, 0.5286, 0.7442], ["N", 0.0023, 0.9243, 0.6296], ["O", 0.0911, 0.7538, 0.1346], ["O", 0.8056, 0.5578, 0.2157], ["O", 0.9554, 0.9922, 0.1135], ["O", 0.537, 0.3827, 0.3639], ["Zn", 0.076, 0.3574, 0.0746], ["Zn", 0.4603, 0.5744, 0.1357], ["N", 0.0837, 0.1911, 0.0436], ["Zn", 0.8742, 0.8465, 0.5952], ["O", 0.9473, 0.3259, 0.1752], ["Zn", 0.943, 0.9833, 0.2981], ["Zn", 0.1251, 0.7887, 0.9703], ["N", 0.3262, 0.071, 0.0276], ["Zn", 0.5074, 0.8272, 0.8455], ["Zn", 0.7162, 0.6891, 0.1748], ["Zn", 0.6816, 0.7281, 0.7018], ["Zn", 0.4047, 0.4441, 0.3999], ["Zn", 0.6996, 0.0529, 0.2412], ["O", 0.7123, 0.1389, 0.7381], ["O", 0.5948, 0.6369, 0.0962], ["Zn", 0.7951, 0.1814, 0.4055], ["Hf", 0.1201, 0.8738, 0.5117], ["Zn", 0.5284, 0.0571, 0.4452], ["Zn", 0.5934, 0.1902, 0.6274], ["Zn", 0.2862, 0.0721, 0.558], ["Zn", 0.562, 0.8465, 0.3115], ["Zn", 0.5425, 0.3289, 0.2176], ["O", 0.303, 0.8446, 0.0547], ["N", 0.1202, 0.5764, 0.3151], ["Zn", 0.9593, 0.4477, 0.6939], ["O", 0.828, 0.7483, 0.072], ["Zn", 0.1516, 0.424, 0.3376], ["O", 0.1035, 0.7126, 0.5289], ["Zn", 0.8063, 0.247, 0.6631], ["O", 0.9477, 0.4904, 0.5335], ["Zn", 0.3152, 0.8141, 0.6903], ["O", 0.6943, 0.7856, 0.2921], ["O", 0.6964, 0.7359, 0.8589], ["O", 0.53, 0.7815, 0.6862], ["O", 0.2925, 0.3479, 0.3417], ["Zn", 0.6071, 0.1966, 0.836], ["N", 0.2956, 0.6602, 0.6949], ["Zn", 0.7281, 0.982, 0.7685], ["O", 0.0407, 0.1488, 0.8064], ["O", 0.2081, 0.4311, 0.1215], ["N", 0.1181, 0.9266, 0.8981], ["Hf", 0.9456, 0.1632, 0.1294], ["O", 0.8738, 0.7187, 0.4986], ["O", 0.8844, 0.1867, 0.5395], ["Zn", 0.4597, 0.6473, 0.7318], ["Zn", 0.1599, 0.1391, 0.7163], ["O", 0.9753, 0.7063, 0.8953], ["O", 0.4831, 0.5082, 0.6646], ["Zn", 0.7088, 0.1989, 0.0569], ["Zn", 0.4394, 0.171, 0.0463], ["N", 0.1943, 0.6381, 0.9637], ["O", 0.6882, 0.3256, 0.1565], ["Zn", 0.0097, 0.9258, 0.7867]]}, "structure_after_r2scan": {"lattice_angstrom": [[12.599, 0.186, 0.3], [0.186, 11.797, -0.016], [0.3, -0.016, 12.424]], "sites_fractional": [["O", 0.3118, 0.6487, 0.1627], ["Zn", 0.2011, 0.1478, 0.1114], ["O", 0.1997, 0.1177, 0.2613], ["Zn", 0.2727, 0.9843, 0.9171], ["O", 0.7157, 0.5823, 0.643], ["O", 0.3711, 0.0755, 0.4257], ["O", 0.3017, 0.1374, 0.7006], ["O", 0.4263, 0.8928, 0.2348], ["O", 0.6758, 0.3271, 0.605], ["N", 0.5785, 0.2137, 0.9801], ["Zn", 0.838, 0.7795, 0.9026], ["O", 0.755, 0.514, 0.0059], ["Zn", 0.3109, 0.4212, 0.0046], ["Zn", 0.3326, 0.1697, 0.3052], ["Hf", 0.0622, 0.5567, 0.9024], ["Zn", 0.3945, 0.3636, 0.205], ["N", 0.8692, 0.353, 0.7729], ["Zn", 0.3478, 0.7112, 0.9976], ["N", 0.4703, 0.6884, 0.9012], ["Zn", 0.2548, 0.6491, 0.3823], ["O", 0.4933, 0.2329, 0.7435], ["Zn", 0.0275, 0.6015, 0.447], ["Zn", 0.8225, 0.7248, 0.3396], ["Zn", 0.1571, 0.6406, 0.6618], ["Zn", 0.2935, 0.5903, 0.8399], ["Zn", 0.3803, 0.9787, 0.1173], ["Zn", 0.4403, 0.0634, 0.7387], ["N", 0.3163, 0.4216, 0.8516], ["Zn", 0.8739, 0.5981, 0.0463], ["O", 0.0357, 0.3886, 0.9262], ["Zn", 0.4652, 0.4065, 0.8084], ["Zn", 0.8255, 0.012, 0.9934], ["O", 0.0512, 0.9915, 0.4151], ["Zn", 0.1183, 0.1461, 0.3905], ["Zn", 0.5797, 0.8855, 0.5796], ["N", 0.2243, 0.8165, 0.3601], ["Zn", 0.8282, 0.5685, 0.5487], ["N", 0.7025, 0.0287, 0.0995], ["Zn", 0.9879, 0.0803, 0.5663], ["Zn", 0.3517, 0.9069, 0.399], ["O", 0.3701, 0.5702, 0.4353], ["N", 0.8446, 0.1953, 0.9951], ["Zn", 0.0683, 0.044, 0.9808], ["O", 0.0788, 0.3178, 0.3957], ["O", 0.5363, 0.0495, 0.6025], ["O", 0.4518, 0.201, 0.2047], ["N", 0.7938, 0.3648, 0.3841], ["O", 0.8577, 0.101, 0.2803], ["O", 0.9398, 0.8213, 0.2879], ["O", 0.8556, 0.9347, 0.8563], ["Zn", 0.2202, 0.4192, 0.7333], ["Zn", 0.0886, 0.7748, 0.2949], ["N", 0.4417, 0.4416, 0.083], ["Zn", 0.3571, 0.5546, 0.5888], ["Zn", 0.6321, 0.4599, 0.6928], ["Zn", 0.9332, 0.3437, 0.4491], ["Zn", 0.6096, 0.0072, 0.9929], ["O", 0.2589, 0.9154, 0.5779], ["Hf", 0.1529, 0.5973, 0.1409], ["Hf", 0.9523, 0.2576, 0.8841], ["Zn", 0.1715, 0.3141, 0.5247], ["O", 0.5903, 0.9788, 0.8487], ["Zn", 0.2875, 0.8096, 0.2103], ["O", 0.7369, 0.8683, 0.6346], ["Zn", 0.657, 0.375, 0.4586], ["O", 0.375, 0.9308, 0.8021], ["N", 0.6061, 0.4594, 0.8611], ["N", 0.1316, 0.1569, 0.5547], ["Hf", 0.617, 0.6163, 0.9479], ["Hf", 0.7917, 0.4214, 0.2316], ["O", 0.6486, 0.1109, 0.3625], ["N", 0.29, 0.3878, 0.5843], ["O", 0.5051, 0.8842, 0.4441], ["Zn", 0.5575, 0.3752, 0.9964], ["Zn", 0.7629, 0.4271, 0.8695], ["O", 0.0153, 0.545, 0.0777], ["Zn", 0.946, 0.8319, 0.1266], ["Zn", 0.3712, 0.2808, 0.665], ["N", 0.0941, 0.5184, 0.7397], ["N", 0.9991, 0.9239, 0.6268], ["O", 0.0914, 0.7636, 0.1332], ["O", 0.7896, 0.5941, 0.2446], ["O", 0.9503, 0.9928, 0.0934], ["O", 0.5262, 0.3375, 0.4065], ["Zn", 0.0589, 0.3626, 0.083], ["Zn", 0.4559, 0.5884, 0.1433], ["N", 0.0663, 0.1907, 0.0539], ["Zn", 0.8827, 0.8363, 0.5807], ["O", 0.9227, 0.3376, 0.1797], ["Zn", 0.9424, 0.9772, 0.3197], ["Zn", 0.1486, 0.8002, 0.9793], ["N", 0.3236, 0.0917, 0.0252], ["Zn", 0.5052, 0.8425, 0.8458], ["Zn", 0.7102, 0.7204, 0.1631], ["Zn", 0.6866, 0.7272, 0.7041], ["Zn", 0.3874, 0.4037, 0.4405], ["Zn", 0.7159, 0.0045, 0.2485], ["O", 0.722, 0.1363, 0.73], ["O", 0.5841, 0.6642, 0.106], ["Zn", 0.7855, 0.1907, 0.3998], ["Hf", 0.1267, 0.8738, 0.5118], ["Zn", 0.5234, 0.0582, 0.4439], ["Zn", 0.6067, 0.1868, 0.6264], ["Zn", 0.2778, 0.083, 0.5525], ["Zn", 0.5551, 0.8507, 0.2991], ["Zn", 0.5752, 0.2415, 0.283], ["O", 0.2931, 0.8548, 0.0544], ["N", 0.1204, 0.588, 0.3136], ["Zn", 0.9684, 0.4499, 0.696], ["O", 0.829, 0.7597, 0.065], ["Zn", 0.1636, 0.4203, 0.3064], ["O", 0.1054, 0.7091, 0.5361], ["Zn", 0.8123, 0.2564, 0.6623], ["O", 0.9581, 0.4816, 0.5384], ["Zn", 0.3167, 0.832, 0.6986], ["O", 0.7039, 0.8324, 0.2847], ["O", 0.7035, 0.7196, 0.8607], ["O", 0.5374, 0.7831, 0.6916], ["O", 0.3014, 0.3422, 0.3262], ["Zn", 0.6189, 0.1811, 0.8382], ["N", 0.3027, 0.6711, 0.6998], ["Zn", 0.7375, 0.9746, 0.7581], ["O", 0.0271, 0.135, 0.8007], ["O", 0.1951, 0.4237, 0.1271], ["N", 0.1256, 0.9284, 0.8891], ["Hf", 0.9237, 0.1678, 0.1319], ["O", 0.881, 0.7043, 0.4796], ["O", 0.8801, 0.1932, 0.5274], ["Zn", 0.4648, 0.6487, 0.7419], ["Zn", 0.1497, 0.1457, 0.7124], ["O", 0.941, 0.6569, 0.8894], ["O", 0.4829, 0.5026, 0.6704], ["Zn", 0.6993, 0.2014, 0.0712], ["Zn", 0.4462, 0.1741, 0.0403], ["N", 0.1945, 0.6362, 0.9625], ["O", 0.6793, 0.3201, 0.1867], ["Zn", 0.015, 0.9423, 0.7817]]}, "run_times": ["r²SCAN and HSE06 on the channel's crystal in our DFT code (8 atoms): 26 s on 16 vCPUs (Intel Xeon).", "melt, quench and vibrations of the glass with PET-MAD, 6 runs (137 atoms): 4,224 to 4,928 s each on 4 vCPUs (AMD EPYC).", "r²SCAN relaxation of the glass in our DFT code, 6 runs (137 atoms): 368 to 1,154 s each on 16 vCPUs (AMD EPYC, Intel Xeon).", "levels of the glass in our DFT code, once with HSE06 and twice with dielectric-dependent PBE0, 6 runs (137 atoms): 830 to 1,463 s each on 16 vCPUs (AMD EPYC, Intel Xeon).", "melt and quench of the insulator on the channel with PET-MAD, 10 runs (260 atoms): 600 to 1,435 s each on 16 vCPUs (AMD EPYC, Intel Xeon).", "r²SCAN relaxation of the stack in our DFT code, 10 runs (260 atoms): 284 to 438 s each on 16 vCPUs (AMD EPYC, Intel Xeon)."]}